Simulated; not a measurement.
{"formula": "Ni7Pd2As2", "space_group": "P-1", "property": "Bader charges", "method": {"name": "r²SCAN, with Bader's analysis of the density", "program": "our DFT code", "known_error": "In our tests on over 100 crystals, our DFT code's and VASP's mean charges of an element differed by 0.01 e in the median, and by about 0.3 e at most, in perchlorates, where our DFT code's match a calculation with all the electrons."}, "notes": ["Sites are numbered by element in the order of the structure's list, and are given only where an element's atoms differ by 0.05 e or more.", "A Bader charge is not an oxidation state: in a salt it's usually smaller, and in an alloy it also counts how the atoms share the space.", "Our own script averages the atoms' charges, and gives any maximum of the density on a bond between two like atoms of a non-metal or metalloid to those atoms.", "Electrons between the atoms, as in an electride, count as an atom's unless the density has a maximum there.", "The remaining notes are on the crystal's structure and ground state.", "r²SCAN can give a metal moments that are too large, or that the real one lacks, and can choose the wrong order."], "values": {"mean_charges_e": {"Ni": 0.11, "Pd": -0.26, "As": -0.12}, "charges_of_unlike_sites_e": {"Ni1": 0.14, "Ni2": 0.13, "Ni3": 0.07, "Ni4": 0.12}, "mean_basin_volumes_Å3": {"Ni": 10.9, "Pd": 15.3, "As": 13.8}}, "structure": {"cell": {"a": 4.456, "b": 4.778, "c": 6.668, "alpha": 78.23, "beta": 75.14, "gamma": 84.35}, "sites": [["Ni", "1a", 0, 0, 0], ["Ni", "2i", 0.1487, 0.8392, 0.6123], ["Ni", "2i", 0.2869, 0.3429, 0.517], ["Ni", "2i", 0.3034, 0.469, 0.89], ["Pd", "2i", 0.4279, 0.026, 0.2195], ["As", "2i", 0.1527, 0.5948, 0.2182]], "relaxed_in": "r²SCAN", "starting_structure": "a calculated one from the Alexandria database"}, "ground_state": {"method": "r²SCAN", "program": "our DFT code", "energy_above_hull_meV_per_atom": 115, "magnetic_order": "antiferromagnetic"}, "run_times": {"this_property": ["Our DFT code, r²SCAN single point with Bader charges (22 atoms, 360 k-points, spin-polarised): 6.7 min on 16 vCPUs (Intel Xeon)."]}}